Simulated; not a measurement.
{"formula": "TlBiMg2O6", "space_group": "R3", "property": "orbital make-up of the electronic states", "method": {"name": "r²SCAN, with Löwdin's projections of the states", "program": "our DFT code", "known_error": "In our tests on 61 crystals, our DFT code and VASP agreed within 0.05 eV on a centre and 1 point on a share nine times in ten, but another choice of orbitals often changes a share by 10 to 60% of itself, and typically moves a centre by 0.1 eV, or by 0.3 for an early metal's d and 0.7 for a metal's p."}, "notes": ["Our DFT code projects the states on free atoms' orbitals, made orthogonal by Löwdin's method, and our own script averages over energy, so counts and shares are approximate.", "A shell's centre is the mean energy of the middle 80% of its filled states, over all its element's atoms, and its marks are the means around their 10% and 90% points. Its count includes its share of the bonds, so a formally empty shell has one too.", "What a shell has below the lowest energy that is counted, as in the 2s bands of N, O and F, is left out, so its count can be short.", "Energies are from the valence-band top, and states are counted down to −12 eV, or −17 for Tl 6s and Bi 6s. A shell may have gaps between its marks, so its centre is a mean and needn't be a level. Weight in a distant band can pull a mark far out, and the centre too.", "The shares of the highest filled and the lowest empty state are means over any states that are degenerate with them. Those within 0.3 eV can differ, since a flatter band nearby can outweigh that state.", "The rest of the states lies in shells that aren't named, such as most elements' outer s, or in no orbital, as between the atoms. Most metals' empty p shells aren't projected on, so their neighbours' counts and shares take in part of that weight.", "These states are calculated without spin–orbit coupling, which would split Bi 6p and Tl 6p.", "The remaining notes are on the crystal's structure and ground state.", "The gap in r²SCAN is typically 20 to 30% too narrow, by our tests."], "values": {"filled_shells": {"Tl 6s": {"electrons_per_atom": 0.8, "centre_eV": -4.99, "lower_mark_eV": -7.8, "upper_mark_eV": -2.8}, "Tl 6p": {"electrons_per_atom": 0.7, "centre_eV": -2.69, "lower_mark_eV": -4.2, "upper_mark_eV": -1.1}, "Bi 6s": {"electrons_per_atom": 1.0, "centre_eV": -8.39, "lower_mark_eV": -9.8, "upper_mark_eV": -7.2}, "Bi 6p": {"electrons_per_atom": 1.1, "centre_eV": -3.55, "lower_mark_eV": -4.9, "upper_mark_eV": -2.1}, "O 2p": {"electrons_per_atom": 5.1, "centre_eV": -1.76, "lower_mark_eV": -4.5, "upper_mark_eV": -0.4}}, "shares_within_0.3_eV_of_the_valence_band_top_percent": {"O 2p": 95, "the rest": 5}, "shares_within_0.3_eV_of_the_conduction_band_bottom_percent": {"O 2p": 53, "Bi 6s": 12, "Tl 6s": 11, "Tl 6p": 1, "the rest": 23}, "shares_of_the_highest_filled_state_percent": {"O 2p": 95, "the rest": 5}, "shares_of_the_lowest_empty_state_percent": {"O 2p": 50, "Bi 6s": 11, "Tl 6s": 11, "the rest": 27}}, "structure": {"cell": {"a": 5.401, "c": 14.38}, "sites": [["Tl", "3a", 0, 0, 0], ["Bi", "3a", 0, 0, 0.486], ["Mg", "3a", 0, 0, 0.2769], ["Mg", "3a", 0, 0, 0.7823], ["O", "9b", 0.0089, 0.6966, 0.878], ["O", "9b", 0.0278, 0.3951, 0.0485]], "relaxed_in": "r²SCAN", "starting_structure": "a calculated one from the Alexandria database"}, "ground_state": {"method": "r²SCAN", "program": "our DFT code", "energy_above_hull_meV_per_atom": 0, "magnetic_order": "none"}, "run_times": {"this_property": ["Our DFT code, r²SCAN single point with density of states (10 atoms, 6×6×6 k-mesh, 13×13×13 k-mesh for the density of states): 17 s on 16 vCPUs (AMD EPYC)."]}}